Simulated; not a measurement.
{"formula": "CaZrO3", "space_group": "Pnma", "property": "Seebeck coefficient against doping and temperature", "of": {"carriers": "electrons"}, "method": {"name": "Boltzmann equation at a constant relaxation time, on HSE06's bands with spin–orbit coupling, as our own script fitted them to its levels and r²SCAN's", "program": "The DFT code and BoltzTraP2 26.3.1", "known_error": "In our only tests with gaps over 1 eV in r²SCAN, on three oxides and TiCoSb, whose gaps reach 2.2 eV, it fell short of all 14 measured coefficients, typically by a third. Our checks add no k-points between the lines that a note describes, so a value can occasionally be off by several times what they show, above all where many bands cross near an edge, as in a supercell."}, "notes": ["Each mass is that of one parabolic band with as many electrons and the same conductivity or Seebeck coefficient.", "The values without an axis are for grains of all orientations side by side.", "While one sign of carrier conducts, the coefficient depends on how the relaxation time changes with energy, and not on its length. The second set of values has scattering in proportion to the density of states, which in doped crystals missed measurements by more, nearly always falling short, and sometimes had the wrong sign.", "Doping only moves the Fermi level in the static crystal's bands, which is crude at 10²¹ per cm³. Phonon drag and polarons are left out, and whether the crystal can be so doped or so heated isn't calculated.", "The remaining notes are on the crystal's structure and ground state.", "The gap in r²SCAN is typically 20 to 30% too narrow, by our tests."], "caution": "The crystal's structure or ground state is in some doubt; see the notes after the results.", "values": {"net_doping_per_cm3": [1e+18, 1e+19, 1e+20, 1e+21], "seebeck_coefficient_microvolt_per_K": {"300 K": [-481, -286, -127, -82], "600 K": [-626, -430, -253, -137], "900 K": [-723, -526, -336, -176]}, "seebeck_coefficient_with_scattering_by_density_of_states_microvolt_per_K": {"300 K": [-421, -227, -62, -21], "600 K": [-516, -320, -137, -52], "900 K": [-593, -396, -207, -88]}, "seebeck_coefficient_by_axis_microvolt_per_K": {"a": {"300 K": [-473, -278, -119, -91], "600 K": [-625, -430, -257, -149], "900 K": [-732, -535, -346, -187]}, "b": {"300 K": [-488, -293, -132, -70], "600 K": [-622, -425, -245, -122], "900 K": [-708, -510, -320, -159]}, "c": {"300 K": [-480, -286, -129, -86], "600 K": [-634, -438, -263, -144], "900 K": [-734, -536, -346, -183]}}, "conductivity_over_relaxation_time_1e18_per_ohm_m_s": {"300 K": [0.031, 0.3, 2.8, 24], "600 K": [0.027, 0.27, 2.6, 24], "900 K": [0.025, 0.25, 2.5, 23]}, "conductivity_over_relaxation_time_by_axis_1e18_per_ohm_m_s": {"a": {"300 K": [0.031, 0.31, 2.7, 23], "600 K": [0.026, 0.26, 2.5, 24], "900 K": [0.025, 0.25, 2.4, 24]}, "b": {"300 K": [0.037, 0.37, 3.6, 28], "600 K": [0.033, 0.33, 3.2, 27], "900 K": [0.029, 0.29, 2.9, 25]}, "c": {"300 K": [0.024, 0.24, 2.2, 21], "600 K": [0.022, 0.22, 2.1, 21], "900 K": [0.021, 0.21, 2.1, 21]}}, "fermi_level_above_the_conduction_band_bottom_eV": {"300 K": [-0.08, -0.01, 0.08, 0.24], "600 K": [-0.22, -0.1, 0.03, 0.22], "900 K": [-0.41, -0.23, -0.04, 0.19]}, "conductivity_mass_in_electron_masses": {"300 K": [0.92, 0.93, 1.0, 1.2], "600 K": [1.0, 1.0, 1.1, 1.2], "900 K": [1.1, 1.1, 1.1, 1.2]}, "seebeck_mass_in_electron_masses": {"300 K": [0.91, 0.91, 1.0, 2.9], "600 K": [1.4, 1.4, 1.6, 2.7], "900 K": [2.0, 2.0, 2.1, 2.6]}, "highest_power_factor_over_relaxation_time_1e10_W_per_m_K2_s": {"300 K": 16, "600 K": 45, "900 K": 72}, "doping_at_that_power_factor_per_cm3": {"300 K": 1e+21, "600 K": 1e+21, "900 K": 1e+21}, "seebeck_coefficient_at_that_power_factor_microvolt_per_K": {"300 K": -82, "600 K": -137, "900 K": -176}, "with_a_coefficient_of_at_least_100_microvolt_per_K": {"highest_power_factor_over_relaxation_time_1e10_W_per_m_K2_s": {"300 K": 6.2}, "doping_at_that_power_factor_per_cm3": {"300 K": 2e+20}, "seebeck_coefficient_at_that_power_factor_microvolt_per_K": {"300 K": -100}}, "gap_of_these_bands_eV": 5.63}, "structure": {"cell": {"a": 5.77, "b": 8.013, "c": 5.579}, "sites": [["Ca", "4c", 0.0516, 0.25, 0.4861], ["Zr", "4a", 0, 0, 0], ["O", "4c", 0.4583, 0.25, 0.6079], ["O", "8d", 0.2002, 0.5573, 0.6976]], "relaxed_in": "r²SCAN", "starting_structure": "a measured one from the Crystallography Open Database"}, "ground_state": {"method": "r²SCAN", "program": "dft", "energy_above_hull_meV_per_atom": 0, "magnetic_order": "none"}, "notes_on_the_results": {"notes": ["The bands are r²SCAN's, corrected by a fit to HSE06's own levels at 38 k-points. Near the edges the fit misses a point that is left out of it by about 6 meV, on average.", "The bands have a gap of 5.63 eV, against a gap of 4.57 eV in r²SCAN with spin–orbit coupling.", "Within 0.3 eV of their bottom, the conduction bands have minima at Γ (one valley), at Γ (one valley, 0.16 eV higher), at Γ (one valley, 0.22 eV higher) and at the zone-boundary point k = (0.5, 0, 0.5) (one valley, 0.28 eV higher). Here k is in the reciprocal axes of the conventional cell. Valleys with a barrier of under 15 meV between them count as one. Where two bands cross, the interpolation can make the crossing look like a valley.", "The sums count the calculated bands' states within 1.2 eV of the band edges, with BoltzTraP2's limit on the Fermi function's argument (fd._FD_XMAX) set to 60. For the second set, our script finds the mean squared velocity at each energy in bins of 0.005 meV, on up to eight randomly shifted k-meshes.", "BoltzTraP2 interpolated the bands from 514 k-points that symmetry leaves distinct, and misses further points near the edges by about 2 meV. The crystal's lattice planes lie up to 8.0 Å apart, so each k-point near a band edge was put on a line of 12 across the zone, at right angles to those planes. As a check, the sums were repeated with lines of half as many, and with a Fourier series that is smoother from one line to the next, each time with other random shifts. That changes the given tables of Seebeck coefficients and conductivities by 1% or less, with a coefficient's size taken as at least 86 μV/K and at most 500.", "The highest power factor is sought among the dopings of 10¹⁷ to 10²¹ per cm³ that give the coefficient the carriers' own sign, and leave the Fermi level within 0.5 eV of the gap. At 300, 600 and 900 K it is still rising at one of those limits. At 300 K its coefficient is under 100 μV/K in size, so the carriers' own conduction of heat would leave a poor thermoelectric.", "The remaining notes are on the crystal's structure and ground state.", "Learned potentials relaxed some other structures of this formula and put them higher, and DFT didn't calculate them, so one may still be lower."]}, "run_times": {"this_property": ["r²SCAN+SOC single point with band energies, 11 runs (20 atoms, 36 k-points): from 20 s (bands at 8 k-points) to 5.8 min (bands at 74 k-points) on 16 vCPUs, summing to 30 min.", "Gaussian-process model of a hybrid's correction to the bands, 3 runs: 1 to 2 s each on 4 vCPUs (Intel Xeon), summing to 5 s.", "HSE06+SOC single point with band energies, 3 runs (20 atoms, 18 k-points, light settings): from 6.4 min to 13 min (both of those: bands at 9 k-points) on 16 vCPUs, summing to 27 min.", "BoltzTraP2, band interpolation and Boltzmann transport, 3 runs (20 atoms, 22 bands): from 42 s (514 irreducible k-points) to 43 s (317 irreducible k-points) on 4 vCPUs (AMD EPYC), summing to 2.1 min.", "BoltzTraP2, band interpolation and search for valleys (20 atoms, 22 bands, 150 irreducible k-points): 4 s on 4 vCPUs (AMD EPYC).", "Together these used 15 vCPU-hours."]}}